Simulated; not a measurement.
{"formula": "LuBiO3", "space_group": "Pnma", "property": "point defect", "of": {"defect": "interstitial H"}, "method": {"name": "HSE06 supercell at one k-point, with the atoms held where r²SCAN left them after a search in PBEsol, and corrected for its size", "program": "VASP 6.6.1, with our DFT code for the band gap and the permittivities, and pydefect 0.10.1 for the correction", "known_error": "Hydrogen's levels were 0.09 eV from measured ones on average in eight semiconductors, though in wide gaps it came out deep where a shallow state is also seen."}, "notes": ["Charges from +1 to −1 were calculated, in a supercell of 80 atoms whose images lie 11.4 Å apart. There, at one mean-value k-point, away from Γ, VASP relaxed twelve defect structures with PBEsol, and then, with r²SCAN, the best at each charge that the defect held. A relaxation stops, often at its first step in the second functional, once it is predicted to gain under 4 meV more in the first or 8 meV in the second, and that gain is counted. One that runs out of steps may have up to 50 meV left. The size correction (after Kumagai and Oba) uses a static permittivity of 25 to 45 by axis.", "Only its likeliest places were calculated, so a lower one may have been missed. Only the nearest neighbours are listed, so longer bonds may be left out.", "In such a compound of Bi, HSE06's gap may be too wide as well as too narrow, and the levels' depths err with it.", "The remaining notes are on the crystal's structure and ground state.", "With spin–orbit coupling a gap in r²SCAN is usually too narrow, so it needn't be nearer the real one than the gap without."], "caution": "Some of these results are doubtful; see the notes after them.", "values": {"host_band_gap_eV": 3.96, "stable_charges": [1, -1], "transition_levels": [{"charges": "+1/-1", "above_valence_band_eV": 2.64, "below_conduction_band_eV": 1.32}]}, "structure": {"cell": {"a": 6.122, "b": 8.282, "c": 5.683}, "sites": [["Lu", "4a", 0, 0, 0], ["Bi", "4c", 0.0333, 0.25, 0.4878], ["O", "4c", 0.4538, 0.25, 0.639], ["O", "8d", 0.1828, 0.5635, 0.669]], "relaxed_in": "r²SCAN", "starting_structure": "a calculated one from the Open Quantum Materials Database"}, "ground_state": {"method": "r²SCAN", "program": "our DFT code", "energy_above_hull_meV_per_atom": 36, "magnetic_order": "none"}, "notes_on_the_results": {"notes": ["VASP then ran HSE06 on four of the defect's structures and on the perfect cell, with the atoms held. Those are the states that were stable in r²SCAN or might become so, and the hybrid hasn't tested any other charge. The valence-band top is the perfect cell's highest level, moved by r²SCAN's step from its k-point to the true top, and the gap of 4.0 eV is HSE06's by our DFT code. These values leave out spin–orbit coupling, which narrows the ground state's gap by 0.46 eV.", "As the Fermi level rises through the gap, the defect's charge goes from +1 to −1. (+1/−1) lies 2.64 eV above the valence-band top and 1.32 eV below the conduction-band bottom. It takes more than one electron at once (negative U), and there the charge 0 lies 0.63 eV higher.", "Counting from the valence-band top, the study from r²SCAN's energies, in the same gap, has (+1/−1) at 2.54 eV.", "At a charge of +1, it has 1 O at 1.00 Å. At a charge of −1, it has 1 Bi at 1.86 Å, and one O atom has moved 1.1 Å away from it.", "Another form of this crystal is 5 meV per atom lower, so this one may be unstable to a distortion that this supercell can't hold.", "The remaining notes are on the crystal's structure and ground state.", "Without spin–orbit coupling, a wide gap in r²SCAN of an oxide of Bi is typically within about 10% of the measured edge of absorption."]}, "run_times": {"this_property": ["Our DFT code, r²SCAN single point (20 atoms, 36 k-points): 10 s on 4 vCPUs (AMD EPYC).", "Our DFT code, HSE06 single point with band energies (20 atoms, 24 k-points, bands at 3 k-points): 95 s on 16 vCPUs (AMD EPYC).", "Our DFT code, r²SCAN single point with band energies (20 atoms, 64 k-points, bands at 4 k-points): 17 s on 4 vCPUs (AMD EPYC).", "Our DFT code, r²SCAN DFPT Γ-point phonons, permittivity and Born charges with their ground state (20 atoms, 36 k-points, further k-points of its own for the field's response): 74 s on 16 vCPUs (AMD EPYC).", "pydefect, finite-size charge corrections, 20 runs: 2 to 3 s each on 4 vCPUs (AMD EPYC), summing to 51 s.", "Its runs, timed or not, include those on the perfect crystal, and the semilocal search for the defect's structures."]}}